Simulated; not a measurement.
{"formula": "Mg6Zn5Al", "space_group": "Cmmm", "property": "orbital make-up of the electronic states", "method": {"name": "r²SCAN, with Löwdin's projections of the states", "program": "our DFT code", "known_error": "In our tests on 61 crystals, our DFT code and VASP agreed within 0.05 eV on a centre and 1 point on a share nine times in ten, but another choice of orbitals often changes a share by 10 to 60% of itself, and typically moves a centre by 0.1 eV, or by 0.3 for an early metal's d and 0.7 for a metal's p."}, "notes": ["Our DFT code projects the states on free atoms' orbitals, made orthogonal by Löwdin's method, and our own script averages over energy, so counts and shares are approximate.", "A shell's centre is the mean energy of the middle 80% of its filled states, over all its element's atoms, and its marks are the means around their 10% and 90% points. Its count includes its share of the bonds, so a formally empty shell has one too.", "In our tests against measurement (in arXiv:1505.05245 and arXiv:2007.11150), r²SCAN put the d states of Zn and Cd 1.6 to 3.2 eV too high.", "Energies are from the Fermi level, and states are counted down to −17 eV. A shell may have gaps between its marks, so its centre is a mean and needn't be a level. Weight in a distant band can pull a mark far out, and the centre too.", "Densities of states are of both spins, and are converged to about 5%, except beside narrow peaks and in dips. Those at the Fermi level are averaged over about 0.1 eV, so beside a steep edge they take in its tail."], "caution": "Some of these results are doubtful; see the notes after them.", "values": {"filled_shells": {"Zn 3d": {"electrons_per_atom": 10.0, "centre_eV": -7.7, "lower_mark_eV": -7.9, "upper_mark_eV": -7.5}, "Al 3p": {"electrons_per_atom": 3.6, "centre_eV": -3.0, "lower_mark_eV": -6.4, "upper_mark_eV": -0.7}}, "states_at_the_fermi_level_per_eV_per_atom": 0.31, "mean_states_per_eV_per_atom_in_ranges_from_the_fermi_level": {"−1.5 to 0 eV": 0.3, "−0.3 to 0 eV": 0.32, "0 to 0.3 eV": 0.29, "0 to 1.5 eV": 0.32}, "shares_at_the_fermi_level_percent": {"Al 3p": 12, "Zn 3d": 1, "the rest": 87}, "states_at_the_fermi_level_per_eV_per_atom_of_its_element": {"Zn 3d": 0.005, "Al 3p": 0.46}}, "structure": {"cell": {"a": 4.532, "b": 13.635, "c": 6.873}, "sites": [["Mg", "4k", 0, 0, 0.2351], ["Mg", "8n", 0, 0.3302, 0.2497], ["Zn", "2b", 0.5, 0, 0], ["Zn", "4i", 0, 0.1688, 0], ["Zn", "4j", 0, 0.1576, 0.5], ["Al", "2c", 0.5, 0, 0.5]], "relaxed_in": "r²SCAN", "starting_structure": "a calculated one from the Alexandria database"}, "ground_state": {"method": "r²SCAN", "program": "our DFT code", "energy_above_hull_meV_per_atom": 69, "magnetic_order": "none"}, "notes_on_the_results": {"notes": ["Within 1.5 eV of the Fermi level the density of states, per eV and atom and averaged over about 0.1 eV, is highest (0.34) at +1.15 eV. Within 1.5 eV of the Fermi level it is lowest (0.28) at −0.60 eV.", "The rest of the states lies in shells that aren't named, such as most elements' outer s, or in no orbital, as between the atoms. At the Fermi level it is so large that the named shells are a poor description. Most metals' empty p shells aren't projected on, so their neighbours' counts and shares take in part of that weight."]}, "run_times": {"this_property": ["Our DFT code, r²SCAN single point with density of states (12 atoms, 320 k-points, 2,250-point k-mesh for the density of states): 31 s on 16 vCPUs (AMD EPYC)."]}}